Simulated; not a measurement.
{"series": "Pt at the interfaces of Cu (fcc)", "what_changes": "the other material or the faces that meet", "about": "These values are gathered from the members' own records, and the series may have further members that aren't given here. A pair of members is compared in the methods that have both. The methods disagree on it if two put it in opposite orders, each by more than any stated margin, and it's otherwise too close to tell if one is within that margin. Signs are counted likewise. A percentage is null where the mean size is within the margin. Agreement between methods doesn't show that they're right.", "quantities": [{"quantity": "segregation energy, in eV: the guest's lowest form at the interface less its lowest in the bulk, so negative where it's bound", "methods_and_checks": [{"for": ["coincidence interface of Cu(111) with two sheets of graphene"], "about": "r²SCAN+rVV10 relaxations, from a learned potential's search, with the other methods as single points on those structures, scaled to their own lattices. They're at 0 K, with one guest in a small periodic cell. In our tests on 6 cases at interfaces, twice the area moved the lowest segregation energy by 0.04 eV on average (8% of the mean size, and at most 0.11 eV), and the change in the work of separation by 0.07 eV on average (8% of the mean size, and at most 0.18 eV). Harder searches on other potentials found a form over 0.05 eV lower, in the bulk or at the interface, in none of 20 random cases, and on the faces in 4 of 20. None of those tests had a compound wire or SiO2. Too few measurements could be compared to pass or fail our segregation energies at interfaces. Against the only one, a loosely measured enthalpy at Al's interface with Al₂O₃, r²SCAN bound the guest too weakly, by 57% of the measured size."}, {"for": ["coincidence interface of Cu(111) with Al-terminated α-Al2O3(0001)", "coincidence interface of Cu(111) with N-terminated TiN(111)", "coincidence interface of Cu(111) with N-terminated WC-type TaN(0001)", "coincidence interface of Cu(111) with β-Si3N4(0001)", "coincidence interface of Cu(111) with Ru(0001)", "coincidence interface of Cu(111) with Si-terminated 3C-SiC(111)", "coincidence interface of Cu(111) with bcc Ta(110)", "coincidence interface of Cu(111) with Ti-terminated TiN(111)", "coincidence interface of Cu(111) with Ta-terminated WC-type TaN(0001)", "coincidence interface of Cu(111) with Ta-terminated trigonal Ta2N(0001)", "coincidence interface of Cu(111) with O-terminated α-quartz SiO2(0001)"], "about": "r²SCAN relaxations, from a learned potential's search, with the other methods as single points on those structures, scaled to their own lattices. They're at 0 K, with one guest in a small periodic cell. In our tests on 6 cases at interfaces, twice the area moved the lowest segregation energy by 0.04 eV on average (8% of the mean size, and at most 0.11 eV), and the change in the work of separation by 0.07 eV on average (8% of the mean size, and at most 0.18 eV). Harder searches on other potentials found a form over 0.05 eV lower, in the bulk or at the interface, in none of 20 random cases, and on the faces in 4 of 20. None of those tests had a compound wire or SiO2. Too few measurements could be compared to pass or fail our segregation energies at interfaces. Against the only one, a loosely measured enthalpy at Al's interface with Al₂O₃, r²SCAN bound the guest too weakly, by 57% of the measured size."}], "members": [{"member": "coincidence interface of Cu(111) with two sheets of graphene", "r²SCAN+rVV10": -0.19, "rev-vdW-DF2": -0.1, "RPBE+D4": -0.27}, {"member": "coincidence interface of Cu(111) with Al-terminated α-Al2O3(0001)", "r²SCAN": -0.57, "PBEsol": -0.51, "RPBE": -0.48}, {"member": "coincidence interface of Cu(111) with N-terminated TiN(111)", "r²SCAN": 0.01, "PBEsol": -0.01, "RPBE": -0.02}, {"member": "coincidence interface of Cu(111) with N-terminated WC-type TaN(0001)", "r²SCAN": -0.01, "PBEsol": -0.02, "RPBE": -0.04}, {"member": "coincidence interface of Cu(111) with β-Si3N4(0001)", "r²SCAN": -0.17, "PBEsol": -0.14, "RPBE": -0.16}, {"member": "coincidence interface of Cu(111) with Ru(0001)", "r²SCAN": 0.04, "PBEsol": 0.04, "RPBE": -0.02}, {"member": "coincidence interface of Cu(111) with Si-terminated 3C-SiC(111)", "r²SCAN": -0.5, "PBEsol": -0.43}, {"member": "coincidence interface of Cu(111) with bcc Ta(110)", "r²SCAN": -0.73, "PBEsol": -0.73, "RPBE": -0.7}, {"member": "coincidence interface of Cu(111) with Ti-terminated TiN(111)", "r²SCAN": -0.48, "PBEsol": -0.48, "RPBE": -0.47}, {"member": "coincidence interface of Cu(111) with Ta-terminated WC-type TaN(0001)", "r²SCAN": -0.39, "PBEsol": -0.43, "RPBE": -0.43}, {"member": "coincidence interface of Cu(111) with Ta-terminated trigonal Ta2N(0001)", "r²SCAN": -0.33, "PBEsol": -0.35, "RPBE": -0.35}, {"member": "coincidence interface of Cu(111) with O-terminated α-quartz SiO2(0001)", "r²SCAN": 0.05, "PBEsol": 0.05, "RPBE": 0.05}]}, {"quantity": "change in the ideal work of separation, in eV for each guest, when the interface is parted into two free faces, with the guest on the face of the wire", "methods_and_checks": [{"for": ["coincidence interface of Cu(111) with two sheets of graphene"], "about": "r²SCAN+rVV10 relaxations, from a learned potential's search, with the other methods as single points on those structures, scaled to their own lattices. They're at 0 K, with one guest in a small periodic cell. In our tests on 6 cases at interfaces, twice the area moved the lowest segregation energy by 0.04 eV on average (8% of the mean size, and at most 0.11 eV), and the change in the work of separation by 0.07 eV on average (8% of the mean size, and at most 0.18 eV). Harder searches on other potentials found a form over 0.05 eV lower, in the bulk or at the interface, in none of 20 random cases, and on the faces in 4 of 20. None of those tests had a compound wire or SiO2. This sort missed its lab check, of the sign of a guest's effect on adhesion. With the guest in the lowest form that counted on either face, r²SCAN (in some cases r²SCAN+rVV10) had the right sign in 12 of 13 cases where it lowers a measured adhesion, and in 6 of 11 where it raises one (3 of 11 before we found values on oxides' faces unsound, and stopped counting them). With the guest kept on the wire's face those were 9 of 13 and 9 of 11. Most of the measurements are loose, and a bare face can be far more reactive than a real one."}, {"for": ["coincidence interface of Cu(111) with Al-terminated α-Al2O3(0001)", "coincidence interface of Cu(111) with N-terminated TiN(111)", "coincidence interface of Cu(111) with N-terminated WC-type TaN(0001)", "coincidence interface of Cu(111) with β-Si3N4(0001)", "coincidence interface of Cu(111) with Ru(0001)", "coincidence interface of Cu(111) with Si-terminated 3C-SiC(111)", "coincidence interface of Cu(111) with bcc Ta(110)", "coincidence interface of Cu(111) with Ti-terminated TiN(111)", "coincidence interface of Cu(111) with Ta-terminated WC-type TaN(0001)", "coincidence interface of Cu(111) with Ta-terminated trigonal Ta2N(0001)"], "about": "r²SCAN relaxations, from a learned potential's search, with the other methods as single points on those structures, scaled to their own lattices. They're at 0 K, with one guest in a small periodic cell. In our tests on 6 cases at interfaces, twice the area moved the lowest segregation energy by 0.04 eV on average (8% of the mean size, and at most 0.11 eV), and the change in the work of separation by 0.07 eV on average (8% of the mean size, and at most 0.18 eV). Harder searches on other potentials found a form over 0.05 eV lower, in the bulk or at the interface, in none of 20 random cases, and on the faces in 4 of 20. None of those tests had a compound wire or SiO2. This sort missed its lab check, of the sign of a guest's effect on adhesion. With the guest in the lowest form that counted on either face, r²SCAN (in some cases r²SCAN+rVV10) had the right sign in 12 of 13 cases where it lowers a measured adhesion, and in 6 of 11 where it raises one (3 of 11 before we found values on oxides' faces unsound, and stopped counting them). With the guest kept on the wire's face those were 9 of 13 and 9 of 11. Most of the measurements are loose, and a bare face can be far more reactive than a real one."}], "members": [{"member": "coincidence interface of Cu(111) with two sheets of graphene", "r²SCAN+rVV10": 0.06, "rev-vdW-DF2": 0.04, "RPBE+D4": 0.09}, {"member": "coincidence interface of Cu(111) with Al-terminated α-Al2O3(0001)", "note": "Relaxed again without the guest, the host of the form on the Cu ends in another form, 0.31 eV below the clean parted cell in r²SCAN. The guest's energies there count from that host. If it takes that form only once the guest has gone, they're too high by as much. So its faces are metastable, and the value of a guest that disturbs them is unsure by up to about 0.6 eV.", "r²SCAN": 0.32, "PBEsol": 0.29, "RPBE": 0.32}, {"member": "coincidence interface of Cu(111) with N-terminated TiN(111)", "r²SCAN": -0.18, "PBEsol": -0.11, "RPBE": -0.06}, {"member": "coincidence interface of Cu(111) with N-terminated WC-type TaN(0001)", "note": "Relaxed again without the guest, the host of the form on the TaN ends in another form, 0.75 eV below the clean parted cell in r²SCAN. The guest's energies there count from that host. If it takes that form only once the guest has gone, they're too high by as much. In r²SCAN, on the faces, the cell without the guest is magnetic, which may be an artefact. So its faces are metastable, and the value of a guest that disturbs them is unsure by up to about 1.1 eV.", "r²SCAN": -0.15, "PBEsol": -0.1, "RPBE": -0.06}, {"member": "coincidence interface of Cu(111) with β-Si3N4(0001)", "note": "The clean Cu parts more easily within itself, so this isn't where the joint would break, and its own atoms may also gain by staying on the other face. So its faces are metastable, and the value of a guest that disturbs them is unsure by up to about 0.7 eV. The bare Si3N4 is rough and soft. ", "r²SCAN": 0.14, "PBEsol": 0.14, "RPBE": 0.17}, {"member": "coincidence interface of Cu(111) with Ru(0001)", "note": "The clean Cu parts more easily within itself, so this isn't where the joint would break, and its own atoms may also gain by staying on the other face.", "r²SCAN": -0.21, "PBEsol": -0.17, "RPBE": -0.08}, {"member": "coincidence interface of Cu(111) with Si-terminated 3C-SiC(111)", "note": "In r²SCAN, PBEsol and RPBE, on the faces, the cell without the guest is magnetic, and the guest can change its moments. The clean Cu parts more easily within itself, so this isn't where the joint would break, and its own atoms may also gain by staying on the other face. ", "r²SCAN": 0.34, "PBEsol": 0.3, "RPBE": 0.4}, {"member": "coincidence interface of Cu(111) with bcc Ta(110)", "note": "The clean Cu parts more easily within itself, so this isn't where the joint would break, and its own atoms may also gain by staying on the other face.", "r²SCAN": 0.55, "PBEsol": 0.6, "RPBE": 0.6}, {"member": "coincidence interface of Cu(111) with Ti-terminated TiN(111)", "note": "In r²SCAN, PBEsol and RPBE, on the faces, the cell without the guest is magnetic, and the guest can change its moments. The clean Cu parts more easily within itself, so this isn't where the joint would break, and its own atoms may also gain by staying on the other face.", "r²SCAN": 0.32, "PBEsol": 0.37, "RPBE": 0.38}, {"member": "coincidence interface of Cu(111) with Ta-terminated WC-type TaN(0001)", "note": "In r²SCAN, on the faces, the cell without the guest is magnetic, which may be an artefact. The clean Cu parts more easily within itself, so this isn't where the joint would break, and its own atoms may also gain by staying on the other face.", "r²SCAN": 0.23, "PBEsol": 0.31, "RPBE": 0.34}, {"member": "coincidence interface of Cu(111) with Ta-terminated trigonal Ta2N(0001)", "note": "The clean Cu parts more easily within itself, so this isn't where the joint would break, and its own atoms may also gain by staying on the other face.", "r²SCAN": 0.16, "PBEsol": 0.22, "RPBE": 0.25}], "agreement": {"margin": 0.05, "all methods": {"on_each_member's_sign": {"agree": 10, "disagree": 0, "too_close_to_tell": 1}, "on_each_pair's_order": {"agree": 35, "disagree": 0, "too_close_to_tell": 10}}, "PBEsol against r²SCAN": {"on_each_member's_sign": {"agree": 10, "disagree": 0}, "on_each_pair's_order": {"agree": 37, "disagree": 0, "too_close_to_tell": 8}, "mean_difference": 0.033, "mean_absolute_difference_as_percent_of_the_mean_size": 18.1, "mean_absolute_difference_in_changes_between_members_as_percent_of_their_mean_size": 15.7}, "RPBE against r²SCAN": {"on_each_member's_sign": {"agree": 10, "disagree": 0}, "on_each_pair's_order": {"agree": 36, "disagree": 0, "too_close_to_tell": 9}, "mean_difference": 0.074, "mean_absolute_difference_as_percent_of_the_mean_size": 28.5, "mean_absolute_difference_in_changes_between_members_as_percent_of_their_mean_size": 16.5}}}, {"quantity": "change in the ideal work of separation, in eV for each guest, when the interface is parted into two free faces, with the guest on the face of the other material", "methods_and_checks": [{"for": ["coincidence interface of Cu(111) with two sheets of graphene"], "about": "r²SCAN+rVV10 relaxations, from a learned potential's search, with the other methods as single points on those structures, scaled to their own lattices. They're at 0 K, with one guest in a small periodic cell. In our tests on 6 cases at interfaces, twice the area moved the lowest segregation energy by 0.04 eV on average (8% of the mean size, and at most 0.11 eV), and the change in the work of separation by 0.07 eV on average (8% of the mean size, and at most 0.18 eV). Harder searches on other potentials found a form over 0.05 eV lower, in the bulk or at the interface, in none of 20 random cases, and on the faces in 4 of 20. None of those tests had a compound wire or SiO2. This sort missed its lab check, of the sign of a guest's effect on adhesion. With the guest in the lowest form that counted on either face, r²SCAN (in some cases r²SCAN+rVV10) had the right sign in 12 of 13 cases where it lowers a measured adhesion, and in 6 of 11 where it raises one (3 of 11 before we found values on oxides' faces unsound, and stopped counting them). With the guest kept on the wire's face those were 9 of 13 and 9 of 11. Most of the measurements are loose, and a bare face can be far more reactive than a real one."}, {"for": ["coincidence interface of Cu(111) with N-terminated TiN(111)", "coincidence interface of Cu(111) with N-terminated WC-type TaN(0001)", "coincidence interface of Cu(111) with β-Si3N4(0001)", "coincidence interface of Cu(111) with Ru(0001)", "coincidence interface of Cu(111) with Si-terminated 3C-SiC(111)", "coincidence interface of Cu(111) with bcc Ta(110)", "coincidence interface of Cu(111) with Ti-terminated TiN(111)", "coincidence interface of Cu(111) with Ta-terminated WC-type TaN(0001)", "coincidence interface of Cu(111) with Ta-terminated trigonal Ta2N(0001)"], "about": "r²SCAN relaxations, from a learned potential's search, with the other methods as single points on those structures, scaled to their own lattices. They're at 0 K, with one guest in a small periodic cell. In our tests on 6 cases at interfaces, twice the area moved the lowest segregation energy by 0.04 eV on average (8% of the mean size, and at most 0.11 eV), and the change in the work of separation by 0.07 eV on average (8% of the mean size, and at most 0.18 eV). Harder searches on other potentials found a form over 0.05 eV lower, in the bulk or at the interface, in none of 20 random cases, and on the faces in 4 of 20. None of those tests had a compound wire or SiO2. This sort missed its lab check, of the sign of a guest's effect on adhesion. With the guest in the lowest form that counted on either face, r²SCAN (in some cases r²SCAN+rVV10) had the right sign in 12 of 13 cases where it lowers a measured adhesion, and in 6 of 11 where it raises one (3 of 11 before we found values on oxides' faces unsound, and stopped counting them). With the guest kept on the wire's face those were 9 of 13 and 9 of 11. Most of the measurements are loose, and a bare face can be far more reactive than a real one."}], "members": [{"member": "coincidence interface of Cu(111) with two sheets of graphene", "r²SCAN+rVV10": 5.17, "rev-vdW-DF2": 4.67, "RPBE+D4": 5.03}, {"member": "coincidence interface of Cu(111) with N-terminated TiN(111)", "r²SCAN": 2.83, "RPBE": 2.7}, {"member": "coincidence interface of Cu(111) with N-terminated WC-type TaN(0001)", "note": "Relaxed again without the guest, the host of the form on the TaN ends in another form, 0.75 eV below the clean parted cell in r²SCAN. The guest's energies there count from that host. If it takes that form only once the guest has gone, they're too high by as much. In r²SCAN, on the faces, the cell without the guest is magnetic, which may be an artefact. So its faces are metastable, and the value of a guest that disturbs them is unsure by up to about 1.1 eV.", "r²SCAN": 2.09, "PBEsol": 2.49, "RPBE": 1.39}, {"member": "coincidence interface of Cu(111) with β-Si3N4(0001)", "note": "The clean Cu parts more easily within itself, so this isn't where the joint would break, and its own atoms may also gain by staying on the other face. So its faces are metastable, and the value of a guest that disturbs them is unsure by up to about 0.7 eV. The bare Si3N4 is rough and soft. ", "r²SCAN": 1.22, "PBEsol": 0.97, "RPBE": 1.41}, {"member": "coincidence interface of Cu(111) with Ru(0001)", "note": "The clean Cu parts more easily within itself, so this isn't where the joint would break, and its own atoms may also gain by staying on the other face.", "r²SCAN": 1.09, "PBEsol": 1.16, "RPBE": 0.83}, {"member": "coincidence interface of Cu(111) with Si-terminated 3C-SiC(111)", "note": "In r²SCAN, PBEsol and RPBE, on the faces, the cell without the guest is magnetic, and the guest can change its moments. The clean Cu parts more easily within itself, so this isn't where the joint would break, and its own atoms may also gain by staying on the other face. ", "r²SCAN": -0.14, "PBEsol": -0.39, "RPBE": -0.37}, {"member": "coincidence interface of Cu(111) with bcc Ta(110)", "note": "The clean Cu parts more easily within itself, so this isn't where the joint would break, and its own atoms may also gain by staying on the other face.", "r²SCAN": -0.28, "PBEsol": -0.06}, {"member": "coincidence interface of Cu(111) with Ti-terminated TiN(111)", "note": "In r²SCAN, PBEsol and RPBE, on the faces, the cell without the guest is magnetic, and the guest can change its moments. The clean Cu parts more easily within itself, so this isn't where the joint would break, and its own atoms may also gain by staying on the other face.", "r²SCAN": -0.01, "PBEsol": 0.03, "RPBE": -0.28}, {"member": "coincidence interface of Cu(111) with Ta-terminated WC-type TaN(0001)", "note": "In r²SCAN, on the faces, the cell without the guest is magnetic, which may be an artefact. The clean Cu parts more easily within itself, so this isn't where the joint would break, and its own atoms may also gain by staying on the other face.", "r²SCAN": -0.58, "PBEsol": -0.34}, {"member": "coincidence interface of Cu(111) with Ta-terminated trigonal Ta2N(0001)", "note": "The clean Cu parts more easily within itself, so this isn't where the joint would break, and its own atoms may also gain by staying on the other face.", "r²SCAN": -0.34, "PBEsol": -0.23}]}]}